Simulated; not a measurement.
{"formula": "CaAg2Zn3", "space_group": "P6/mmm", "property": "orbital make-up of the electronic states", "method": {"name": "r²SCAN, with Löwdin's projections of the states", "program": "our DFT code", "known_error": "In our tests on 61 crystals, our DFT code and VASP agreed within 0.05 eV on a centre and 1 point on a share nine times in ten, but another choice of orbitals often changes a share by 10 to 60% of itself, and typically moves a centre by 0.1 eV, or by 0.3 for an early metal's d and 0.7 for a metal's p."}, "notes": ["Our DFT code projects the states on free atoms' orbitals, made orthogonal by Löwdin's method, and our own script averages over energy, so counts and shares are approximate.", "A shell's centre is the mean energy of the middle 80% of its filled states, over all its element's atoms, and its marks are the means around their 10% and 90% points. Its count includes its share of the bonds, so a formally empty shell has one too.", "In our tests against measurement (in arXiv:1505.05245 and arXiv:2007.11150), r²SCAN put the d states of Zn and Cd 1.6 to 3.2 eV too high.", "Energies are from the Fermi level, and states are counted down to −12 eV, or −17 for Zn 3d. A shell may have gaps between its marks, so its centre is a mean and needn't be a level. Weight in a distant band can pull a mark far out, and the centre too.", "Densities of states are of both spins, and are converged to about 5%, except beside narrow peaks and in dips. Those at the Fermi level are averaged over about 0.1 eV, so beside a steep edge they take in its tail.", "The empty d shell of Ca is projected on for the shares, and not for the counts.", "The d shell of Ca is wide enough to take in part of the neighbours' states, so its weight at the Fermi level can be too high."], "caution": "Some of these results are doubtful; see the notes after them.", "values": {"filled_shells": {"Ag 4d": {"electrons_per_atom": 9.9, "centre_eV": -5.33, "lower_mark_eV": -6.4, "upper_mark_eV": -4.5}, "Zn 3d": {"electrons_per_atom": 10.0, "centre_eV": -7.56, "lower_mark_eV": -8.0, "upper_mark_eV": -6.9}}, "states_at_the_fermi_level_per_eV_per_atom": 0.39, "mean_states_per_eV_per_atom_in_ranges_from_the_fermi_level": {"−1.5 to 0 eV": 0.34, "−0.3 to 0 eV": 0.42, "0 to 0.3 eV": 0.36, "0 to 1.5 eV": 0.33}, "shares_at_the_fermi_level_percent": {"Ca 3d": 24, "Ag 4d": 3, "Zn 3d": 1, "the rest": 72}, "states_at_the_fermi_level_per_eV_per_atom_of_its_element": {"Ca 3d": 0.55, "Ag 4d": 0.036, "Zn 3d": 0.006}}, "structure": {"cell": {"a": 5.37, "c": 4.426}, "sites": [["Ca", "1a", 0, 0, 0], ["Ag", "2c", "1/3", "2/3", 0], ["Zn", "3g", 0.5, 0, 0.5]], "relaxed_in": "r²SCAN", "starting_structure": "a calculated one from the Alexandria database"}, "ground_state": {"method": "r²SCAN", "program": "our DFT code", "energy_above_hull_meV_per_atom": 0, "magnetic_order": "none"}, "notes_on_the_results": {"notes": ["Within 1.5 eV of the Fermi level the density of states, per eV and atom and averaged over about 0.1 eV, is highest (0.46) at +0.35 eV. Within 1.5 eV of the Fermi level it is lowest (0.24) at −1.35 eV.", "The rest of the states lies in shells that aren't named, such as most elements' outer s, or in no orbital, as between the atoms. At the Fermi level it is so large that the named shells are a poor description. Most metals' empty p shells aren't projected on, so their neighbours' counts and shares take in part of that weight."]}, "run_times": {"this_property": ["Our DFT code, r²SCAN single point with density of states, 2 runs (6 atoms, 8×8×8 k-mesh, 2,940-point k-mesh for the density of states): 25 to 30 s each on 4 vCPUs (AMD EPYC).", "Of these, the runs added for the analysis of the shells (methods run: r²SCAN) used 1.7 vCPU-minutes.", "Of these, the runs added for the analysis of the Fermi level (methods run: r²SCAN) used 2.0 vCPU-minutes.", "A calculation may also rest on runs that weren't added for it."]}}